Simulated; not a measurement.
{"formula": "NbVO4", "space_group": "P2/c", "property": "infrared spectrum", "method": {"name": "r²SCAN+U (U = 1 eV on V), from the harmonic vibrations at Γ and the Born charges, with those charges from Berry phases, and with the electronic permittivity in HSE06", "program": "dft", "known_error": "In our tests of r²SCAN on 200 measured infrared and Raman lines of 41 crystals, half of the frequencies were within 1.6% and nine in ten within 7%, soft ones worst, but no intensity was compared with a measurement; none of those tests was on a magnet."}, "notes": ["In our tests HSE06's electronic permittivity was 5% below the measured one in MnO, and 7 to 25% below PBEsol+U's in four oxides.", "By symmetry, the optical modes are 8Ag + 10Bg, seen in Raman spectra alone; and 7Au + 8Bu, seen in infrared spectra alone.", "Only a few kinds of bond are examined in naming a mode's motion, so it may also stretch others.", "The lines are at their harmonic, transverse frequencies. Stability away from Γ wasn't calculated. Intensities are areas, averaged over directions and for a mole of the formula as it's written. A relative one has the largest as 100, and is null where symmetry forbids the line. Brackets give the direction of the field that is absorbed. Only the main shares of the kinetic energy are given.", "The remaining notes are on the crystal's structure and ground state.", "In our tests on oxides, the gap in r²SCAN with a U missed measured ones by 0.5 eV on average, and was about as often too wide as too narrow.", "r²SCAN+U can choose the wrong magnetic order, or give one to a crystal that really has none."], "caution": "Some of these results are doubtful; see the notes after them.", "structure": {"cell": {"a": 4.655, "b": 5.588, "c": 5.044, "beta": 91.82}, "sites": [["Nb", "2e", 0, 0.1814, 0.25], ["V", "2f", 0.5, 0.6566, 0.25], ["O", "4g", 0.2245, 0.1164, 0.5816], ["O", "4g", 0.2696, 0.3831, 0.0891]], "relaxed_in": "r²SCAN+U (U = 1 eV on V)", "starting_structure": "a calculated one from the Open Quantum Materials Database"}, "values": {"infrared_active_lines": 15, "strongest_line_cm-1": 305, "its_intensity_km_per_mol": 1808, "total_intensity_km_per_mol": 9418, "highest_polar_longitudinal_frequency_cm-1": 847, "lines": [{"frequency_cm-1": 144, "symmetry": "Bg", "relative_intensity": null, "raman_active": true, "kinetic_energy": "Nb 80%"}, {"frequency_cm-1": 166, "symmetry": "Ag", "relative_intensity": null, "raman_active": true, "kinetic_energy": "Nb 57%, V 33%"}, {"frequency_cm-1": 180, "symmetry": "Bg", "relative_intensity": null, "raman_active": true, "kinetic_energy": "Nb 41%, V 32%, O 27%"}, {"frequency_cm-1": 207, "symmetry": "Bu (⊥ b)", "relative_intensity": 33, "raman_active": false, "kinetic_energy": "O 63%, Nb 30%"}, {"frequency_cm-1": 228, "symmetry": "Bu (⊥ b)", "relative_intensity": 11, "raman_active": false, "kinetic_energy": "O 78%, Nb 17%"}, {"frequency_cm-1": 229, "symmetry": "Bg", "relative_intensity": null, "raman_active": true, "kinetic_energy": "O 63%, V 22%"}, {"frequency_cm-1": 250, "symmetry": "Bu (⊥ b)", "relative_intensity": 10, "raman_active": false, "kinetic_energy": "O 56%, V 25%, Nb 18%"}, {"frequency_cm-1": 257, "symmetry": "Bg", "relative_intensity": null, "raman_active": true, "kinetic_energy": "V 72%"}, {"frequency_cm-1": 270, "symmetry": "Au (∥ b)", "relative_intensity": 28, "raman_active": false, "kinetic_energy": "O 45%, Nb 44%"}, {"frequency_cm-1": 296, "symmetry": "Ag", "relative_intensity": null, "raman_active": true, "kinetic_energy": "O 53%, V 39%"}, {"frequency_cm-1": 305, "symmetry": "Bu (⊥ b)", "relative_intensity": 100, "raman_active": false, "kinetic_energy": "V 53%, O 46%", "motion": "stretches V–O"}, {"frequency_cm-1": 311, "symmetry": "Bg", "relative_intensity": null, "raman_active": true, "kinetic_energy": "O 95%"}, {"frequency_cm-1": 313, "symmetry": "Ag", "relative_intensity": null, "raman_active": true, "kinetic_energy": "O 64%, Nb 23%"}, {"frequency_cm-1": 314, "symmetry": "Au (∥ b)", "relative_intensity": 50, "raman_active": false, "kinetic_energy": "V 59%, O 39%", "motion": "stretches V–O"}, {"frequency_cm-1": 356, "symmetry": "Au (∥ b)", "relative_intensity": 1, "raman_active": false, "kinetic_energy": "O 97%"}, {"frequency_cm-1": 373, "symmetry": "Bg", "relative_intensity": null, "raman_active": true, "kinetic_energy": "O 53%, V 33%", "motion": "stretches V–O"}, {"frequency_cm-1": 380, "symmetry": "Bu (⊥ b)", "relative_intensity": 29, "raman_active": false, "kinetic_energy": "V 51%, O 39%", "motion": "stretches V–O"}, {"frequency_cm-1": 395, "symmetry": "Ag", "relative_intensity": null, "raman_active": true, "kinetic_energy": "O 91%", "motion": "stretches V–O"}, {"frequency_cm-1": 403, "symmetry": "Bg", "relative_intensity": null, "raman_active": true, "kinetic_energy": "O 63%, V 24%", "motion": "stretches V–O"}, {"frequency_cm-1": 425, "symmetry": "Ag", "relative_intensity": null, "raman_active": true, "kinetic_energy": "O 96%"}, {"frequency_cm-1": 428, "symmetry": "Au (∥ b)", "relative_intensity": 30, "raman_active": false, "kinetic_energy": "O 97%", "motion": "stretches V–O and Nb–O"}, {"frequency_cm-1": 429, "symmetry": "Bu (⊥ b)", "relative_intensity": 73, "raman_active": false, "kinetic_energy": "O 92%", "motion": "stretches Nb–O and V–O"}, {"frequency_cm-1": 466, "symmetry": "Bg", "relative_intensity": null, "raman_active": true, "kinetic_energy": "O 88%", "motion": "stretches Nb–O"}, {"frequency_cm-1": 487, "symmetry": "Ag", "relative_intensity": null, "raman_active": true, "kinetic_energy": "O 95%", "motion": "stretches Nb–O"}, {"frequency_cm-1": 488, "symmetry": "Bu (⊥ b)", "relative_intensity": 13, "raman_active": false, "kinetic_energy": "O 82%", "motion": "stretches Nb–O"}, {"frequency_cm-1": 521, "symmetry": "Au (∥ b)", "relative_intensity": 23, "raman_active": false, "kinetic_energy": "O 92%", "motion": "stretches Nb–O and V–O"}, {"frequency_cm-1": 578, "symmetry": "Bg", "relative_intensity": null, "raman_active": true, "kinetic_energy": "O 98%", "motion": "stretches V–O and Nb–O"}, {"frequency_cm-1": 581, "symmetry": "Bu (⊥ b)", "relative_intensity": 96, "raman_active": false, "kinetic_energy": "O 83%, Nb 15%", "motion": "stretches Nb–O"}, {"frequency_cm-1": 598, "symmetry": "Ag", "relative_intensity": null, "raman_active": true, "kinetic_energy": "O 93%", "motion": "stretches Nb–O"}, {"frequency_cm-1": 610, "symmetry": "Au (∥ b)", "relative_intensity": 10, "raman_active": false, "kinetic_energy": "O 99%", "motion": "stretches Nb–O and V–O"}, {"frequency_cm-1": 637, "symmetry": "Bg", "relative_intensity": null, "raman_active": true, "kinetic_energy": "O 87%", "motion": "stretches Nb–O"}, {"frequency_cm-1": 750, "symmetry": "Au (∥ b)", "relative_intensity": 14, "raman_active": false, "kinetic_energy": "O 99%", "motion": "stretches Nb–O"}, {"frequency_cm-1": 805, "symmetry": "Ag", "relative_intensity": null, "raman_active": true, "kinetic_energy": "O 97%", "motion": "stretches Nb–O and V–O"}]}, "ground_state": {"method": "r²SCAN+U", "program": "dft", "energy_above_hull_meV_per_atom": 0, "magnetic_order": "antiferromagnetic"}, "notes_on_the_results": {"notes": ["The second strongest line, at 581 cm⁻¹, is 96% as strong as the strongest, so a small error could make them change places.", "The Born charges, as means over directions and each element's atoms, are 6.80 for Nb, 4.13 for V and −2.73 for O. A line's dipole needn't follow from the mean Born charges, since their principal values run from 3.19 to 5.07 for V and from −4.75 to −1.11 for O."]}, "run_times": {"this_property": ["r²SCAN+U finite-difference Γ-point phonons with their ground state (24 atoms, 75 k-points, spin-polarised): 29 min on 16 vCPUs (Intel Xeon).", "r²SCAN+U single point with Berry-phase polarisation, 19 runs (24 atoms, 144 k-points, spin-polarised): 38 s to 2.2 min each on 16 vCPUs, summing to 28 min.", "HSE06 single point (24 atoms, 18 k-points, spin-polarised): 3.1 min on 16 vCPUs (Intel Xeon).", "HSE06 DFPT permittivity and Born charges with their ground state (24 atoms, 18 k-points, further k-points of its own for the field's response, spin-polarised): 7.9 min on 32 vCPUs (Intel Xeon).", "Together these used 20 vCPU-hours."]}}